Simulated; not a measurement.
{"formula": "Zr3CoAu", "space_group": "C2/m", "property": "Bader charges", "method": {"name": "r²SCAN, with Bader's analysis of the density", "program": "our DFT code", "known_error": "In our tests on over 100 crystals, our DFT code's and VASP's mean charges of an element differed by 0.01 e in the median, and by about 0.3 e at most, in perchlorates, where our DFT code's match a calculation with all the electrons."}, "notes": ["Sites are numbered by element in the order of the structure's list, and are given only where an element's atoms differ by 0.05 e or more.", "A Bader charge is not an oxidation state: in a salt it's usually smaller, and in an alloy it also counts how the atoms share the space.", "Our own script averages the atoms' charges, and gives any maximum of the density on a bond between two like atoms of a non-metal or metalloid to those atoms.", "Electrons between the atoms, as in an electride, count as an atom's unless the density has a maximum there.", "The values leave out spin–orbit coupling.", "The remaining notes are on the crystal's structure and ground state.", "r²SCAN puts the magnetic metals Cr, Fe and Co too low in energy beside many of their compounds, so one that has been made can seem unstable, most of all where that element is among its competing phases."], "structure": {"cell": {"a": 9.205, "b": 6.16, "c": 7.801, "beta": 116.38}, "sites": [["Zr", "4i", 0.0259, 0, 0.224], ["Zr", "4i", 0.2928, 0, 0.6993], ["Zr", "4i", 0.3094, 0, 0.1159], ["Co", "4g", 0, 0.2983, 0], ["Au", "4h", 0, 0.2807, 0.5]], "relaxed_in": "r²SCAN", "starting_structure": "a calculated one from the Alexandria database"}, "values": {"mean_charges_e": {"Zr": 1.19, "Co": -1.89, "Au": -1.68}, "charges_of_unlike_sites_e": {"Zr1": 0.99, "Zr2": 1.32, "Zr3": 1.26}, "mean_basin_volumes_Å3": {"Zr": 17.0, "Co": 19.8, "Au": 28.3}}, "ground_state": {"method": "r²SCAN", "program": "our DFT code", "energy_above_hull_meV_per_atom": 132, "magnetic_order": "none"}, "run_times": {"this_property": ["Our DFT code, r²SCAN single point with Bader charges (10 atoms, 432 k-points): 20 s on 16 vCPUs (Intel Xeon)."]}}